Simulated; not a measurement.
{"formula": "Cs2RbNpO5", "space_group": "Immm", "property": "Mössbauer parameters", "of": {"nucleus": "237Np"}, "method": {"name": "r²SCAN", "program": "dft", "known_error": "In our tests its isomer shifts missed 6 measured ones by 6 mm/s on average, of a range of 92."}, "notes": ["The parameters are for atoms at rest. They are calculated with harder PAW data than usual. Velocities are for the γ ray of 59.54 keV. The coupling is eQVzz, for the ground level's tabulated quadrupole moment Q of +3886 mb (Stone, IAEA, INDC(NDS)-0833, 2021).", "The isomer shift is against NpAl₂, from the density at the nucleus by a straight line that is fitted to the measured shifts of 6 sites. So few sites, of which only one is in a metal, make the known error itself unsure. The one of Np(VI) was missed by 16 mm/s when it was left out of the fit. We haven't compared this nucleus's calculated couplings with measured ones.", "Spin–orbit coupling is left out, which can move the gradients at and beside Np. In our tests it moved some heavy elements' by next to nothing, and Bi's in Bi₂Se₃ by over half.", "The remaining notes are on the crystal's structure and ground state.", "Where empty 5f levels set the gap, that in r²SCAN can be far narrower than a hybrid functional's, and we haven't tested it against measurement.", "With spin–orbit coupling a gap in r²SCAN is usually too narrow, so it needn't be nearer the real one than the gap without."], "structure": {"cell": {"a": 4.362, "b": 6.491, "c": 13.701}, "sites": [["Cs", "4i", 0, 0, 0.2743], ["Rb", "2b", 0, 0.5, 0.5], ["Np", "2d", 0.5, 0, 0.5], ["O", "2c", 0.5, 0.5, 0], ["O", "8l", 0, 0.289, 0.1012]], "relaxed_in": "r²SCAN", "starting_structure": "a calculated one from the Alexandria database"}, "values": {"sites": {"Np": {"isomer_shift_mm_per_s": -81, "quadrupole_coupling_mm_per_s": -88.17, "Vzz_1e21_V_per_m2": -45.1, "asymmetry": 0.08, "Vzz_axis": "along a (towards a neighbouring O)"}}}, "ground_state": {"method": "r²SCAN", "program": "dft", "energy_above_hull_meV_per_atom": 5, "magnetic_order": "none"}, "run_times": {"this_property": ["r²SCAN single point with electric field gradients (9 atoms, 192 k-points, 800 eV cutoff): 54 s on 4 vCPUs (Intel Xeon)."]}}